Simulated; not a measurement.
{"formula": "V3Mo2Cr", "space_group": "Cmmm", "property": "magnetic ground state among collinear orders", "method": {"name": "r²SCAN", "program": "dft", "known_error": "On metals of V to Ni other than oxides and halides in our tests, it told rightly whether a magnet has a net moment or is an antiferromagnet in 82 of 96, made strong magnets' net moments 14% too large on average, and gave moments to 13 of 22 that have no magnetic order. Its competing phases and elements may have used any of our builds. Put on one zero, their energies agreed within 0.13 meV per atom in nine of ten, but about one magnetic run in fifty ended in another state."}, "notes": ["The moments are spins alone, and a site's is that within a sphere whose radius is about 0.4 of its atom's shortest bond.", "A label such as V1 counts that element's sites, in the structure's order.", "r²SCAN puts the magnetic metals Cr, Fe and Co too low in energy beside many of their compounds, so one that has been made can seem unstable, most of all where that element is among its competing phases.", "Plain r²SCAN's moments in the antiferromagnetic metals that we tested were about right where the measured ones are large, but 1 to 2 μB too high where those are about 2 μB or less. Plain r²SCAN also gives moments, small or large, to many metals that have no magnetic order."], "caution": "Some of these results are doubtful; see the notes after them.", "values": {"magnetic_order": "antiferromagnetic", "kind_of_order_is_decided_in_this_method": true, "net_moment_μB_per_formula_unit": 0.0, "site_moments_μB": {"V1": [0.62, -0.62], "V2": [0.45, -0.45], "Mo2": [0.34, -0.34], "Cr": [1.38, -1.38]}, "list_of_orders": [{"order": "the ground state's order (spins opposed in all of the Cr–V1 pairs at 2.50 Å, all of the Cr–Cr pairs at 2.64 Å, all of the V1–V1 pairs at 4.34 Å and none at 4.37 Å)", "energy_meV_per_magnetic_atom": -4.7}, {"order": "spins opposed in all of the Cr–V1 pairs at 2.50 Å, all of the Cr–Cr pairs at 2.64 Å, none of the V1–V1 pairs at 4.34 Å and none at 4.37 Å (0.2 μB on V and 0.5 μB on Cr)", "energy_meV_per_magnetic_atom": -0.3}, {"order": "spins opposed in all of the Cr–V1 pairs at 2.50 Å, half of the Cr–Cr pairs at 2.64 Å, none of the V1–V1 pairs at 4.34 Å and all at 4.37 Å (0.2 μB on V and 0.3 μB on Cr)", "energy_meV_per_magnetic_atom": -0.2}, {"order": "no moments", "energy_meV_per_magnetic_atom": 0}]}, "structure": {"cell": {"a": 4.357, "b": 9.069, "c": 8.391}, "sites": [["V", "4k", 0, 0, 0.2573], ["V", "8n", 0, 0.3313, 0.2583], ["Mo", "2b", 0.5, 0, 0], ["Mo", "2c", 0.5, 0, 0.5], ["Mo", "4i", 0, 0.1664, 0], ["Cr", "4j", 0, 0.1674, 0.5]], "relaxed_in": "r²SCAN", "starting_structure": "a calculated one from the Alexandria database"}, "ground_state": {"method": "r²SCAN", "program": "dft", "energy_above_hull_meV_per_atom": 70}, "notes_on_the_results": {"notes": ["By their coarse meshes of k-points, the list's energies can be several meV off.", "Spins are opposed in all of the Cr–V1 pairs at 2.54 Å and in all of the Cr–Cr pairs at 2.64 Å.", "This is the lowest state found from 64 collinear starts. The list's distances and energies, per magnetic atom, are from rougher runs with fewer k-points, on the structure relaxed from parallel spins. With the two compared states relaxed and with the full k-points, this state lies 8.0 meV per magnetic atom below the state without moments. The atoms that count as magnetic here are 1/3 of the V and all of the Cr."]}}